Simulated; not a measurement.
{"formula": "Na2HPO3", "space_group": "P2_1/c", "property": "lattice thermal conductivity", "of": {"temperature_K": 300}, "method": {"name": "the phonons' Boltzmann equation with three-phonon, four-phonon and isotope scattering, and wave-like tunnelling between branches, on forces from r²SCAN", "program": "The DFT code, and phono3py 4.13, with our own scripts for the force constants, the four-phonon rates and the isotopes' scattering", "known_error": "In our test of r²SCAN near 300 K on 44 crystals that are bonded in three dimensions, it lay typically 13% above single crystals' measured values and 50% above polycrystals', and one in ten was off by a factor of 2. None of those was a metal or a magnet, or held hydrogen. Our first tests had four-phonon rates from the quartic constants alone. With this record's method, on r²SCAN's or r²SCAN+rVV10's forces from the DFT code, 68 crystals' conductivities near 300 K lay a median of 12% above their measured values, and missed them by a factor of 1.3 on average. Most of those have no molecular ion."}, "notes": ["The crystal is taken as perfectly ordered, and any mixing of its elements on one kind of site, as in a solid solution, would usually lower the conductivity, and greatly if their masses differ widely.", "The conductivity is a mean over directions, for the perfect lattice as it is at 0 K, whether or not that survives to this temperature.", "The force constants were fitted to the forces in 70 randomly displaced supercells, with Born charges found by perturbation theory with r²SCAN.", "The strongest bonds set the cubic forces' share, which says little of a loosely held atom.", "The carriers' medians are weighted by the heat that each mode carries, and that of the free path needn't be the product of the other two. These medians follow whichever modes still carry the heat, so more scattering can raise them.", "Branches are counted from the lowest at each wavevector.", "The phonons' mesh has 189 wavevectors, and a listed mode's share of the heat is that of all its equivalent wavevectors together. The modes nearest Γ also stand for the longer waves that the mesh misses, so their shares, and those of the lowest frequencies, depend on the mesh. The four-phonon rates are sampled at random, so the lifetime and share of a mode that is scattered mostly that way can be far off.", "Tunnelling between branches is in the conductivity, and is left out of the shares of the heat and of the medians.", "Hydrogen's zero-point motion is large, and its effect on the force constants is left out. In our test, r²SCAN gave LiH 1.5 times its measured conductivity, and NaH 3 times a pressed pellet's.", "An element's sites are numbered in the order in which the structure lists them.", "Wavevectors q are in the reciprocal axes of the conventional cell.", "The remaining notes are on the crystal's structure and ground state.", "The gap in r²SCAN is typically 20 to 30% too narrow, by our tests."], "values": {"conductivity_W_per_m_K": 2.0, "conductivity_by_axis_W_per_m_K": {"a": 2.0, "b": 1.8, "c": 2.1}, "isotopically_pure_conductivity_W_per_m_K": 2.0, "conductivity_in_100_nm_grains_W_per_m_K": 1.7, "conductivity_by_axis_within_one_100_nm_grain_W_per_m_K": {"a": 1.8, "b": 1.4, "c": 1.9}, "frequency_below_which_heat_is_carried_in_100_nm_grains_cm-1": {"50%": 70, "90%": 161}, "percent_of_heat_by_the_lowest_three_branches_in_100_nm_grains": 54, "lattice_thermal_diffusivity_mm2_per_s": 0.86, "isochoric_heat_capacity_MJ_per_m3_K": 2.3, "heat_carriers": {"median_free_path_nm": 11, "median_speed_km_per_s": 2.6, "median_lifetime_ps": 3.4, "percent_of_heat_capacity_that_carries_half_the_heat": 1.0}, "frequency_below_which_heat_is_carried_cm-1": {"50%": 62, "90%": 153}, "percent_of_heat_by_frequency_cm-1": {"0 to 25": 10, "25 to 50": 28, "50 to 75": 25, "75 to 100": 13, "100 to 125": 7, "125 to 150": 6, "150 to 175": 4, "175 to 200": 2, "200 to 225": 1, "over 225": 4}, "percent_of_heat_by_branch": {"1": 26, "2": 20, "3": 15, "4": 8, "5": 7, "6": 1, "7 to 84": 24}, "modes_that_carry_the_most_heat": [{"branch": 1, "at": "q = (0, 1/7, 0)", "equivalent_wavevectors": 2, "frequency_cm-1": 19, "speed_km_per_s": 2.7, "lifetime_ps": 59, "percent_of_heat": 4.7}, {"branch": 3, "at": "q = (0, 1/7, 0)", "equivalent_wavevectors": 2, "frequency_cm-1": 32, "speed_km_per_s": 4.5, "lifetime_ps": 17, "percent_of_heat": 3.8}, {"branch": 1, "at": "q = (1/9, 0, 0)", "equivalent_wavevectors": 2, "frequency_cm-1": 22, "speed_km_per_s": 2.7, "lifetime_ps": 32, "percent_of_heat": 3.4}, {"branch": 3, "at": "q = (1/9, 1/7, 0)", "equivalent_wavevectors": 4, "frequency_cm-1": 50, "speed_km_per_s": 4.5, "lifetime_ps": 6.8, "percent_of_heat": 3.3}, {"branch": 3, "at": "q = (1/9, 0, 0)", "equivalent_wavevectors": 2, "frequency_cm-1": 40, "speed_km_per_s": 5.0, "lifetime_ps": 8.6, "percent_of_heat": 3.1}, {"branch": 5, "at": "q = (0, 1/7, 1/3)", "equivalent_wavevectors": 4, "frequency_cm-1": 79, "speed_km_per_s": 5.4, "lifetime_ps": 2.6, "percent_of_heat": 2.1}, {"branch": 2, "at": "q = (1/9, 1/7, −1/3)", "equivalent_wavevectors": 4, "frequency_cm-1": 39, "speed_km_per_s": 2.9, "lifetime_ps": 8.7, "percent_of_heat": 2.1}, {"branch": 4, "at": "q = (1/9, 1/7, −1/3)", "equivalent_wavevectors": 4, "frequency_cm-1": 72, "speed_km_per_s": 4.6, "lifetime_ps": 3.0, "percent_of_heat": 1.9}], "heat_capacity_weighted_anharmonic_linewidth_percent_of_frequency": 3.3, "that_linewidth_without_four_phonon_scattering_percent": 2.2, "cubic_forces_at_classical_thermal_displacements_percent_of_harmonic": 16, "four_phonon_percent_of_heat_carrying_phonons_scattering": 16, "tunnelling_percent_of_conductivity": 21}, "structure": {"cell": {"a": 4.987, "b": 6.92, "c": 10.723, "beta": 115.47}, "sites": [["Na", "4e", 0.0258, 0.0615, 0.2552], ["Na", "4e", 0.381, 0.1957, 0.6056], ["H", "4e", 0.4246, 0.5692, 0.5864], ["P", "4e", 0.2573, 0.7383, 0.5729], ["O", "4e", 0.0117, 0.1851, 0.9017], ["O", "4e", 0.1694, 0.6902, 0.9252], ["O", "4e", 0.4631, 0.6232, 0.1846]], "relaxed_in": "r²SCAN", "starting_structure": "a calculated one from the Materials Project"}, "ground_state": {"method": "r²SCAN", "program": "dft", "energy_above_hull_meV_per_atom": 0, "magnetic_order": "none"}, "notes_on_the_results": {"notes": ["The isotopes' scattering is by Tamura's formula, with each atom's density of modes from our own sum over 11,904 wavevectors, in place of phono3py's widths.", "The four-phonon rates are our own sum of the golden rule. Beside the quartic constants, their amplitude has the cubic ones in second order, which cancel much of the quartic term where stiff bonds swing. Here four-phonon scattering still gives much of the mean linewidth. Small errors in the fitted constants can spoil that cancellation, so the linewidth may be too high, and the conductivity too low.", "Resonances, which the three-phonon rates already count, are subtracted from the four-phonon ones, and a rate that then falls below zero is set to zero.", "The conductivity along c may not be converged, since the mesh of phonons has no more wavevectors along c than the coarser one that checks it.", "The conductivity would be 19% higher without four-phonon scattering, and unchanged in the relaxation-time approximation.", "Our own correction for the longest sound waves, which phono3py's mesh samples poorly, gives 12% of the conductivity.", "The grains' walls are taken to scatter every phonon. The conductivity in grains includes 0.41 W/(m K) of tunnelling, which was calculated again with the walls' scattering added to the modes' widths. The values by axis within one grain include tunnelling.", "Tunnelling isn't calculated again for the mean values without four-phonon scattering and with one isotope of each element, but is held at 0.41 W/(m K).", "By the fitted force constants, the lowest optical mode at Γ is 51 cm⁻¹, with 52% of its kinetic energy on Na (38% on Na2 and 14% on Na1) and 44% on O (22% on O2 and 21% on O3); and the lowest mode of the waves that double the cell, at q = (0, 0, 1/2), is 48 cm⁻¹, with 42% of its kinetic energy on Na (25% on Na2 and 17% on Na1), 36% on O (15% on O3 and 11% on O1) and 21% on P. A mode can be low because its atoms are heavy, so these shares needn't show which atom is held most loosely.", "A separate calculation of its harmonic spectrum, by frozen waves, found no imaginary mode at its own wavevectors."]}, "run_times": {"this_property": ["Drawing of randomly displaced supercells: 4 s on 4 vCPUs (AMD EPYC).", "r²SCAN single point, 74 runs: from 5 s (84 atoms, 3 k-points) to 25 s (140 atoms, 6 k-points) on 16 vCPUs, summing to 14 min.", "r²SCAN DFPT permittivity and Born charges with their ground state (28 atoms, 30 k-points, further k-points of its own for the field's response): 13 s on 16 vCPUs (AMD EPYC).", "phono3py and our own script, phonon Boltzmann transport with three-phonon scattering and randomly sampled four-phonon processes, after a fit of force constants to given forces (28 atoms, 189 three-phonon q-points): 31 min on 16 vCPUs (AMD EPYC).", "Together these used 12 vCPU-hours."]}}